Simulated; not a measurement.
{"formula": "BaGa4Te7", "space_group": "Pmn2_1", "property": "refractive index and optical absorption", "method": {"name": "r²SCAN+rVV10 by independent particles, moved to HSE06's gap, without excitons, local fields, phonons or spin–orbit coupling", "program": "dft", "known_error": "In our tests on 54 crystals with direct gaps over 1.2 eV, it missed the refractive index measured below the gap by 3% on average, while Abbe numbers were about a quarter too high, and absorption near the edge was often only half the measured."}, "notes": ["If p, d or f levels of Te form a band edge, spin–orbit coupling mixes them, which can brighten a weak or forbidden transition, though not one that parity forbids, and can shrink the spread between polarisations.", "The onsets share the error of HSE06's gap. In our tests on 150 semiconductors to which it gave 1 to 4 eV, HSE06 missed the measured gap by 0.3 eV on average, and was up to about 1 eV too narrow in ionic ones.", "The remaining notes are on the crystal's structure and ground state.", "The gap in r²SCAN+rVV10 is typically 20 to 30% too narrow, by our tests.", "With spin–orbit coupling a gap in r²SCAN+rVV10 is usually too narrow, so it needn't be nearer the real one than the gap without."], "caution": "Some of these results are doubtful; see the notes after them.", "structure": {"cell": {"a": 16.608, "b": 7.029, "c": 6.74}, "sites": [["Ba", "2a", 0, 0.1447, 0], ["Ga", "4b", 0.1215, 0.6659, 0.334], ["Ga", "4b", 0.2489, 0.179, 0.3481], ["Te", "2a", 0, 0.8646, 0.4677], ["Te", "4b", 0.1111, 0.3154, 0.4547], ["Te", "4b", 0.1111, 0.6908, 0.9491], ["Te", "4b", 0.2394, 0.1839, 0.9528]], "relaxed_in": "r²SCAN+rVV10", "starting_structure": "a calculated one from the Alexandria database"}, "values": {"refractive_index_at_long_wavelengths": 2.94, "electronic_permittivity": 8.65, "refractive_index_at_589_nm": 3.55, "refractive_index_at_589_nm_by_polarisation": {"along a": 3.66, "along b": 3.61, "along c": 3.37}, "birefringence_at_long_wavelengths": 0.18, "birefringence_at_589_nm": 0.29, "abbe_number": null, "onset_of_direct_absorption_at_1_per_μm_eV": 1.91, "onset_above_band_gap_eV": 0.29, "onset_of_direct_absorption_at_10_per_μm_eV": 2.45, "direct_absorption_at_589_nm_per_μm": 2.1, "efficiency_of_an_ideal_solar_cell_0.5_μm_thick_by_direct_absorption_percent": 21.9}, "ground_state": {"method": "r²SCAN+rVV10", "program": "dft", "energy_above_hull_meV_per_atom": 24, "magnetic_order": "none"}, "notes_on_the_results": {"notes": ["Every transition is moved up by 0.39 eV, which makes the least direct gap 1.64 eV, as in HSE06. That is also its band gap, to within 0.02 eV.", "The transition across r²SCAN+rVV10's least direct gap, at Γ, is weak: its Kane energy 2|p|²/m is 0.05 eV, as a mean over polarisations (0.00 along a, 0.16 along b and 0.00 along c). The first transition at that point whose mean Kane energy is 1 eV or more lies 0.51 eV higher.", "Some polarisation reaches 1 per μm at 1.77 eV, and at 2.09 eV all of them do, a spread of 0.33 eV. By axis, it is first reached at 1.77 eV along a, 2.09 eV along b and 2.02 eV along c.", "Up to 9 eV, the mean ε₂, smoothed by 0.1 eV, has a peak of 13 at 4.4 eV.", "Light of 589 nm lies above the direct gap, so the index there is the real part of a complex one, which we haven't tested and which can change fast with the wavelength. The mean index rises by 0.4724 from 656 to 486 nm, for an Abbe number of 5.4, which doesn't count, since the crystal absorbs at or near those wavelengths.", "Sunlight (AM1.5G) offers 24.7 mA/cm² above the band gap of 1.62 eV, of which a film 500 nm thick on a mirror, with no reflection at its front, absorbs 18.1. With only the radiative loss of a perfect absorber with that gap, a film's efficiency would be 21.9%.", "Spin–orbit coupling, which is left out, narrows the least direct gap by 0.22 eV, and may move the onsets by as much. The absorption at 589 nm could then be much stronger.", "The remaining notes are on the crystal's structure and ground state.", "The ground state's band edges weren't searched for again with spin–orbit coupling, so its gap with that may be too wide."]}, "run_times": {"this_property": ["HSE06 single point with band energies (24 atoms, 18 k-points, bands at 8 k-points): 2.4 min on 32 vCPUs (Intel Xeon).", "r²SCAN+rVV10 single point with independent-particle optics (24 atoms, 24 k-points, 319 bands, k·p interpolation between the k-points): 4.6 min on 4 vCPUs (AMD EPYC).", "r²SCAN+rVV10 single point with independent-particle optics (24 atoms, 24 k-points, 1 k-point for the optics, 49 empty bands): 60 s on 16 vCPUs (AMD EPYC).", "Together these used 1.9 vCPU-hours."]}}